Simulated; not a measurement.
{"formula": "InSb2Te", "space_group": "C2/m", "property": "optical response and colour of a metal", "method": {"name": "r²SCAN+rVV10", "program": "dft", "known_error": "In our tests on 21 metals, its reflectance near 633 nm missed the measured one by 4 percentage points in the median, but by 19 to 28 in copper, TiN and AuAl₂, and in an earlier test by 38 in VN."}, "notes": ["The spectrum is that of independent particles, without local fields or spin–orbit coupling. The free electrons' damping isn't calculated, but taken as 0.1 eV. The transitions between bands are smeared by 0.1 eV, and their lifetimes, which would smooth peaks and dips, are left out.", "A reflectance is a flat surface's at normal incidence, and the colour is that of its mirror reflection in daylight. They and ε are means over polarisations. The film is free-standing and has that mean ε, and the sunlight is AM1.5G. The sphere is far smaller than the wavelength, and a value for a range is a mean over photon energy.", "The lowest plasmon is taken as the first energy at which ε₁ rises through zero with an ε₂ under 2, or under 5 if that zero is sharp. The strongest peak of energy loss can lie far higher."], "values": {"unscreened_plasma_energy_of_free_electrons_eV": 5.37, "least_unscreened_plasma_energy_over_polarisations_eV": 3.74, "polarisation_of_plasmon_and_onset": "in the direction in which the crystal conducts best", "lowest_plasmon_eV": 5.34, "interband_onset_eV": null, "reflectance_percent": {"450 nm": 74, "550 nm": 73, "633 nm": 75, "650 nm": 75}, "permittivity_at_633_nm": {"ε1": -21, "ε2": 31}, "interband_ε2": {"0.5 eV": 36, "0.75 eV": 38, "1 eV": 40, "1.25 eV": 58, "1.5 eV": 55, "2 eV": 28, "3 eV": 11, "5 eV": 3.7}, "plasmonic_quality_−ε1/ε2_at_633_nm": 0.69, "colour_CIELAB": {"L*": 89, "a*": 1, "b*": 0, "C*": 1}, "sunlight_absorbed_by_an_opaque_piece_percent": 29, "daylight_through_a_10_nm_film_percent": 15, "width_of_hyperbolic_range_eV": 0.0, "absorption_of_a_small_sphere_in_water_um2_per_um3": {"400 to 700 nm": 9.4, "700 to 1350 nm": 2.1}, "mean_interband_ε2_from_800_to_2500_nm": 46}, "structure": {"cell": {"a": 12.86, "b": 4.335, "c": 4.453, "beta": 107.43}, "sites": [["In", "2a", 0, 0, 0], ["Sb", "4i", 0.2428, 0, 0.2114], ["Te", "2d", 0, 0.5, 0.5]], "relaxed_in": "r²SCAN+rVV10", "starting_structure": "a calculated one from the Alexandria database"}, "ground_state": {"method": "r²SCAN+rVV10", "program": "dft", "energy_above_hull_meV_per_atom": 90, "magnetic_order": "none"}, "notes_on_the_results": {"notes": ["The free electrons' plasma energy is 5.37 eV (7.4 nearly perpendicular to the bc plane, 4.2 along b and 3.7 at 7° from c). The plasmon is given for light polarised in the direction in which the crystal conducts best. With the transitions between bands, the lowest plasmon lies at 5.34 eV, where that polarisation's ε₁ rises through zero and ε₂, with the free electrons' part, is 2.4. With such a loss a zero counts only if its width is under a fifth of its energy, and this one's width is 0.71 eV.", "Up to 8 eV, the mean ε₂ of the transitions between bands has local peaks of 60 at 1.4 eV and 5.3 at 6.1 eV. For light polarised in the direction in which the crystal conducts best, the ε₂ of the transitions between bands is already over 1 at 0.3 eV, the lowest energy that is looked at, so no onset is given. A clear window, in which it stays under 1 just above the plasmon, is looked for only where the plasmon lies under 5 eV.", "At 633 nm, by axis, ε is −35 + 24i at 35° from a, −18 + 31i along b and −9.6 + 37i at 17° from c. Depending on the polarisation, the reflectance runs from 68 to 84%, a contrast of 15 points by the unrounded values.", "Between 0.5 and 5 eV, a small sphere of it in water absorbs with its most prominent peak at 4.59 eV, where its cross-section for each volume is 153 μm² per μm³ and ε is −3.2 + 1.7i for the polarisation that absorbs most. The sphere's plasmon needs ε₁ near −3.5 and a small ε₂.", "From 0.58 eV to 1.73 eV, ε₁ is negative for one polarisation and positive for another, and that is the widest of several such stretches. But to count as hyperbolic it has to be larger in size than ε₂ in both, and no such range is 0.05 eV wide. Within that stretch it comes nearest at 0.75 eV, where ε is −62 + 82i perpendicular to the bc plane and 15 + 19i along c."]}, "run_times": {"this_property": ["r²SCAN+rVV10 single point with independent-particle optics (4 atoms, 480 k-points, 64 bands, k·p interpolation between the k-points): 49 s on 4 vCPUs (AMD EPYC)."]}}